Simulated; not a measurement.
{"material": "P-6m2 NbN(10-10) on Fm-3m Cu(100)", "family": "joints between two conductors", "design": {"substrate": "Cu", "film": "NbN P-6m2", "fit": 1}, "method": "One abrupt interface between two stoichiometric slabs in vacuum, at 0 K, with the film strained to the substrate. Indices are on the axes of each space group's standard setting. Each crystal was relaxed beforehand in r²SCAN+rVV10 in VASP. The learned potential PET-MAD ranked its faces and endings, and with D3 chose the arrangement, and but for magnetic metals and some other magnets set the film's thinning and inner displacements and each slab's far face, which DFT holds as they are. r²SCAN+rVV10 in our DFT code (PAW, 480 eV, dipole correction) relaxed up to 6 Å on each side of the interface, and the same atoms of each slab alone, for up to three pairs of endings. The values are those of the pair with the highest work of separation less the cost of its two cuts, which is the potential's less what the bare slabs gain in DFT.", "check_against_measurements": {"summary": "The works were compared with published values for 30 pairs. The 6 pairs of solid elements, whose values rest on estimated surface energies, were 0.27 J/m² off (root mean square), but the 24 of a metal on a carbide, nitride or boride, mostly measured as liquid drops and then raised by 28% (the median by which the solid metals' calculated surface energies exceed their liquids' measured surface tensions), were 1.3 J/m² too high on average, and their differences hardly beat predicting none (1.15 against 1.26 J/m²). The work functions of 41 faces, nearly all of elements, were 0.31 eV off, and 0.11 eV too low on average. Works between other compounds, and the distance, are unchecked. About a fifth of the library was added after this comparison: most of its magnets, ordered alloys and semimetals, every crystal of over 24 atoms, and those with Pr, Nd or a noble gas.", "properties": {"work of separation": {"bar": "missed, with an error in a change of 1.18 J/m², against a bar of 0.45 and 1.44 for predicting no change", "least_change_taken_as_resolved": "1.45 J/m²"}, "contact potential": {"bar": "missed, with an error in a change of 0.41 eV, against a bar of 0.30 and 0.82 for predicting no change", "least_change_taken_as_resolved": "0.45 eV"}}}, "warnings": ["Nothing tests how far the two crystals would react in time, or whether this interface could be grown. Other faces, endings or oxygen contents can give very different values."], "substrate": {"formula": "Cu", "space_group": "Fm-3m", "lattice_lengths_A": [3.569, 3.569, 3.569], "face": "(100)", "cells_in_the_ending": 1, "outer_planes_before_relaxing": "Cu, Cu at 1.8 Å", "bare_work_function_eV": 4.6}, "film": {"formula": "NbN", "space_group": "P-6m2", "lattice_lengths_A": [2.948, 2.948, 2.873], "face": "(10-10)", "cells_in_the_ending": 1, "outer_planes_before_relaxing": "N, Nb at 0.9 Å, N at 2.6 Å", "on_the_relaxed_bare_face": "each element's outermost atom lies at a depth of 0.0 Å for N and 0.6 Å for Nb", "note": "The lattice lengths are the unstrained crystal's, and the bare levels the strained film's.", "bare_work_function_eV": 5.5}, "fit": "4 cells of NbN(10-10) on 5 of Cu(100), with [1-210] along [01-3], in 31.9 Å² and 75 atoms; the film is strained by −1.8% and −4.3% in the plane and +1.7% along its normal", "values": {"work_of_separation_J_per_m2": 2.02, "shortest_distance_across_A": 2.0, "contact_potential_eV": 0.89}, "standard_errors": {}, "definitions": {"work_of_separation_J_per_m2": "The energy to part the interface into two relaxed slabs, with the film still strained.", "shortest_distance_across_A": "The shortest distance between an atom of the substrate and one of the film.", "contact_potential_eV": "The film's work function less the substrate's, on the bare faces that join."}, "search": ["the learned potential PET-MAD, with D3's dispersion, relaxed 32 placings, and has a work of separation of 2.40 J/m² for this one", "NbN ends, before relaxing and in one cell of its face, in N, Nb at 0.9 Å, N at 2.6 Å"], "other_endings": [], "bonding": "shortest distance across 2.00 Å (N–Cu, the film's atom first); contacts within 1.17 times their covalent radii and 0.7 Å of both atoms' shortest: N–Cu 12.6 per nm² at 2.00 Å, Nb–Cu 3.1 per nm² at 2.83 Å", "structure": {"cell_A": [[2.524, 5.048, 0.0], [-5.048, 2.524, 0.0], [0.0, 0.0, 38.4]], "symbols": "Cu Cu Cu Cu Cu Cu Cu Cu Cu Cu Cu Cu Cu Cu Cu Cu Cu Cu Cu Cu Cu Cu Cu Cu Cu Cu Cu Cu Cu Cu Cu Cu Cu Cu Cu Nb N Nb N Nb N Nb N Nb N Nb N Nb N Nb N Nb N Nb N Nb N Nb N Nb N Nb N Nb N Nb N Nb N Nb N Nb N Nb N", "substrate_atoms": 35, "positions_from_the_learned_potential_A": [[-2.52, 2.52, 7.42], [-1.26, 3.78, 9.14], [-2.52, 2.52, 10.92], [-1.26, 3.79, 12.67], [-2.52, 2.52, 14.45], [-1.23, 3.83, 16.18], [-2.52, 2.52, 17.74], [-2.52, 5.05, 7.42], [-1.26, 6.31, 9.14], [-2.52, 5.05, 10.92], [-1.26, 6.31, 12.67], [-2.53, 5.04, 14.41], [-1.29, 6.26, 16.17], [-2.6, 4.97, 17.98], [-2.52, 7.57, 7.42], [-3.79, 3.78, 9.14], [-5.05, 2.52, 10.92], [-3.79, 3.79, 12.67], [-2.52, 7.56, 14.41], [-3.83, 3.81, 16.18], [-2.44, 7.5, 17.98], [0.0, 2.52, 7.42], [1.26, 3.78, 9.14], [0.0, 2.52, 10.92], [1.26, 3.79, 12.67], [-0.01, 2.53, 14.41], [1.26, 3.78, 16.2], [-0.08, 2.6, 17.98], [0.0, 5.05, 7.42], [-1.26, 1.26, 9.14], [0.0, 5.05, 10.92], [-1.26, 1.26, 12.67], [0.01, 5.06, 14.41], [-1.21, 1.23, 16.18], [0.08, 5.12, 17.99], [-1.25, 5.07, 30.98], [-0.62, 3.17, 30.07], [-1.88, 3.8, 28.38], [-1.25, 1.91, 27.5], [-1.24, 5.06, 25.78], [-0.61, 3.17, 24.89], [-1.87, 3.8, 23.17], [-1.24, 1.91, 22.3], [-2.51, 2.54, 20.57], [-0.61, 3.15, 19.83], [-2.51, 2.54, 30.98], [0.65, 5.69, 30.07], [-0.61, 6.33, 28.38], [0.02, 4.43, 27.5], [-2.51, 2.54, 25.78], [0.65, 5.7, 24.89], [-0.61, 6.32, 23.17], [0.02, 4.43, 22.3], [-1.25, 5.06, 20.58], [0.62, 5.68, 19.83], [1.28, 3.8, 30.98], [-3.14, 4.43, 30.07], [0.65, 2.54, 28.38], [-3.77, 3.17, 27.5], [1.28, 3.8, 25.78], [-3.14, 4.43, 24.89], [0.65, 2.54, 23.18], [-3.77, 3.17, 22.3], [0.02, 1.27, 20.57], [-3.12, 4.44, 19.83], [0.02, 1.28, 30.98], [-1.88, 6.96, 30.07], [1.91, 5.06, 28.38], [-2.51, 5.69, 27.5], [0.02, 1.28, 25.78], [-1.87, 6.96, 24.89], [1.91, 5.06, 23.18], [-2.51, 5.69, 22.3], [1.28, 3.8, 20.56], [-1.88, 6.98, 19.83]], "relaxed_positions_A": [[-2.52, 2.52, 7.42], [-1.26, 3.78, 9.14], [-2.52, 2.52, 10.92], [-1.26, 3.79, 12.67], [-2.52, 2.52, 14.48], [-1.24, 3.84, 16.22], [-2.52, 2.53, 17.79], [-2.52, 5.05, 7.42], [-1.26, 6.31, 9.14], [-2.52, 5.05, 10.92], [-1.26, 6.31, 12.67], [-2.54, 5.04, 14.44], [-1.28, 6.26, 16.22], [-2.61, 4.96, 18.06], [-2.52, 7.57, 7.42], [-3.79, 3.78, 9.14], [-5.05, 2.52, 10.92], [-3.79, 3.79, 12.67], [-2.52, 7.56, 14.44], [-3.84, 3.81, 16.22], [-2.42, 7.48, 18.06], [0.0, 2.52, 7.42], [1.26, 3.78, 9.14], [0.0, 2.52, 10.92], [1.26, 3.79, 12.67], [-0.0, 2.54, 14.44], [1.26, 3.79, 16.27], [-0.09, 2.62, 18.06], [0.0, 5.05, 7.42], [-1.26, 1.26, 9.14], [0.0, 5.05, 10.92], [-1.26, 1.26, 12.67], [0.02, 5.05, 14.44], [-1.21, 1.24, 16.22], [0.1, 5.14, 18.06], [-1.25, 5.06, 31.04], [-0.62, 3.16, 30.13], [-1.88, 3.79, 28.44], [-1.25, 1.9, 27.56], [-1.25, 5.06, 25.84], [-0.62, 3.16, 24.96], [-1.88, 3.79, 23.24], [-1.25, 1.9, 22.36], [-2.51, 2.53, 20.62], [-0.61, 3.14, 19.92], [-2.52, 2.53, 31.04], [0.64, 5.69, 30.13], [-0.62, 6.32, 28.44], [0.01, 4.42, 27.56], [-2.51, 2.53, 25.84], [0.64, 5.69, 24.96], [-0.62, 6.32, 23.24], [0.01, 4.42, 22.36], [-1.25, 5.06, 20.64], [0.61, 5.68, 19.91], [1.27, 3.79, 31.04], [-3.15, 4.42, 30.13], [0.64, 2.53, 28.44], [-3.78, 3.16, 27.56], [1.27, 3.79, 25.84], [-3.14, 4.43, 24.96], [0.64, 2.53, 23.24], [-3.77, 3.17, 22.36], [0.01, 1.27, 20.64], [-3.12, 4.43, 19.92], [0.01, 1.27, 31.04], [-1.89, 6.95, 30.13], [1.9, 5.05, 28.44], [-2.52, 5.69, 27.56], [0.01, 1.27, 25.84], [-1.88, 6.95, 24.96], [1.9, 5.06, 23.24], [-2.51, 5.69, 22.36], [1.27, 3.79, 20.62], [-1.89, 6.97, 19.92]], "largest_force_eV_per_A": 0.013}, "run_times": ["structure search with the learned potential PET-MAD and D3 (75 atoms): 94 s on 16 vCPUs (AMD EPYC).", "r²SCAN+rVV10 relaxation of a slab in our DFT code, 3 runs (35 to 75 atoms): 18 to 259 s each on 16 vCPUs (AMD EPYC).", "r²SCAN+rVV10 single point of a slab in our DFT code, 3 runs (35 to 75 atoms): 44 to 150 s each on 16 vCPUs (AMD EPYC, Intel Xeon)."]}